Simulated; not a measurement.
{"formula": "BaMo(BO3)2", "space_group": "P-1", "property": "band gap and magnetic moments under pressure", "method": {"name": "r²SCAN+U (U = 2.7 eV on Mo), from cells of slightly less and more volume with the shape and atoms relaxed, at 0 K", "program": "dft", "known_error": "In our tests of r²SCAN on nine mostly stiff crystals without moments, the gap's dE/d ln V was on average 1.0 eV from the measured one and its dE/dP 7 meV per GPa, though a soft crystal's error per GPa can be many times that, and those tests say nothing of a magnet's slopes."}, "notes": ["The remaining notes are on the crystal's structure and ground state.", "The gap in r²SCAN+U may be too narrow, but a U on Mo or W can also open a gap in a crystal that is really a metal.", "r²SCAN+U can choose the wrong magnetic order, or give one to a crystal that really has none.", "With a U, an order of the d orbitals can distort a crystal far more than it really does."], "caution": "Some of these results are doubtful; see the notes after them.", "values": {"gap_slope_with_pressure_meV_per_GPa": -10.9, "gap_slope_with_log_volume_eV": 0.95, "least_direct_gap_slope_with_log_volume_eV": 0.98, "log_moment_slope_with_log_volume": 0.17, "hydrostatic_bulk_modulus_GPa": 87.3}, "structure": {"cell": {"a": 5.026, "b": 5.113, "c": 6.322, "alpha": 91.62, "beta": 111.6, "gamma": 119.34}, "sites": [["Ba", "1a", 0, 0, 0], ["Mo", "1g", 0, 0.5, 0.5], ["B", "2i", 0.462, 0.2264, 0.6999], ["O", "2i", 0.2284, 0.5505, 0.2912], ["O", "2i", 0.2457, 0.3155, 0.7012], ["O", "2i", 0.3977, 0.9395, 0.7209]], "relaxed_in": "r²SCAN+U (U = 2.7 eV on Mo)", "starting_structure": "a calculated one from the Alexandria database"}, "ground_state": {"method": "r²SCAN+U", "program": "dft", "energy_above_hull_meV_per_atom": 29, "band_gap_eV": 1.59, "magnetic_order": "antiferromagnetic"}, "notes_on_the_results": {"notes": ["With 2% less and more volume (steps of 0.02 in ln V), and the shape and atoms relaxed, in the same magnetic order, the pressure changes by +1.79 and −1.71 GPa, which is a bulk modulus of 87.3 GPa. Each 1% of volume changes a by 0.05%, b by 0.08% and c by 0.74%, and the angles too.", "The r²SCAN+U gap changes by −20 meV when squeezed and by +18 meV when stretched, so dE/d ln V is 0.95 eV and dE/dP is −10.9 meV per GPa.", "The least direct gap changes by −21 meV when squeezed and by +18 meV when stretched, so its dE/d ln V is 0.98 eV and its dE/dP is −11.3 meV per GPa.", "The integral of the spin density's size, which is 0.21 μB per atom, changes by −0.35% when squeezed and by +0.34% when stretched, so d ln m/d ln V is 0.17.", "A slope of under 1 eV in the volume is within the method's error, so even its sign is unsure.", "The remaining notes are on the crystal's structure and ground state.", "The crystal's relaxation began in space group R-3 with 10 atoms in the primitive cell, and didn't keep that symmetry."]}, "run_times": {"this_property": ["r²SCAN+U relaxation in a fixed cell, 9 runs (20 atoms, 168 k-points, spin-polarised): from 40 s (4 steps) to 82 s (7 steps) on 16 vCPUs (AMD EPYC), summing to 8.8 min.", "r²SCAN+U single point with band energies, 3 runs (20 atoms, 168 k-points, bands at 94 k-points, spin-polarised): 25 to 35 s each on 16 vCPUs (AMD EPYC), summing to 89 s.", "Together these used 2.7 vCPU-hours."]}}